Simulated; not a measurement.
{"formula": "Sr3In9Ge2", "space_group": "Immm", "property": "orbital make-up of the electronic states", "method": {"name": "r²SCAN, with Löwdin's projections of the states", "program": "our DFT code", "known_error": "In our tests on 61 crystals, our DFT code and VASP agreed within 0.05 eV on a centre and 1 point on a share nine times in ten, but another choice of orbitals often changes a share by 10 to 60% of itself, and typically moves a centre by 0.1 eV, or by 0.3 for an early metal's d and 0.7 for a metal's p."}, "notes": ["Our DFT code projects the states on free atoms' orbitals, made orthogonal by Löwdin's method, and our own script averages over energy, so counts and shares are approximate.", "A shell's centre is the mean energy of the middle 80% of its filled states, over all its element's atoms, and its marks are the means around their 10% and 90% points. Its count includes its share of the bonds, so a formally empty shell has one too.", "Energies are from the Fermi level, and states are counted down to −17 eV. A shell may have gaps between its marks, so its centre is a mean and needn't be a level. Weight in a distant band can pull a mark far out, and the centre too.", "Densities of states are of both spins, and are converged to about 5%, except beside narrow peaks and in dips. Those at the Fermi level are averaged over about 0.1 eV, so beside a steep edge they take in its tail.", "The rest of the states lies in shells that aren't named, such as most elements' outer s, or in no orbital, as between the atoms. Most metals' empty p shells aren't projected on, so their neighbours' counts and shares take in part of that weight.", "The empty d shell of Sr is projected on for the shares, and not for the counts.", "The d shell of Sr is wide enough to take in part of the neighbours' states, so its weight at the Fermi level can be too high.", "These states are calculated without spin–orbit coupling, which would split In 5p."], "values": {"filled_shells": {"In 5s": {"electrons_per_atom": 1.2, "centre_eV": -5.52, "lower_mark_eV": -8.7, "upper_mark_eV": -1.6}, "In 5p": {"electrons_per_atom": 2.2, "centre_eV": -3.01, "lower_mark_eV": -7.7, "upper_mark_eV": -0.7}, "Ge 4s": {"electrons_per_atom": 1.6, "centre_eV": -7.86, "lower_mark_eV": -10.0, "upper_mark_eV": -2.3}, "Ge 4p": {"electrons_per_atom": 2.7, "centre_eV": -2.95, "lower_mark_eV": -6.7, "upper_mark_eV": -0.7}}, "states_at_the_fermi_level_per_eV_per_atom": 0.33, "mean_states_per_eV_per_atom_in_ranges_from_the_fermi_level": {"−1.5 to 0 eV": 0.41, "−0.3 to 0 eV": 0.36, "0 to 0.3 eV": 0.33, "0 to 1.5 eV": 0.43}, "shares_at_the_fermi_level_percent": {"In 5p": 45, "Sr 4d": 18, "In 5s": 15, "Ge 4p": 15, "Ge 4s": 2, "the rest": 4}, "states_at_the_fermi_level_per_eV_per_atom_of_its_element": {"Sr 4d": 0.28, "In 5s": 0.079, "In 5p": 0.24, "Ge 4s": 0.05, "Ge 4p": 0.35}}, "structure": {"cell": {"a": 5.122, "b": 10.896, "c": 13.735}, "sites": [["Sr", "2a", 0, 0, 0], ["Sr", "4i", 0, 0, 0.3139], ["In", "2d", 0.5, 0, 0.5], ["In", "8l", 0, 0.2748, 0.1416], ["In", "8l", 0, 0.3681, 0.3461], ["Ge", "4h", 0, 0.1978, 0.5]], "relaxed_in": "r²SCAN", "starting_structure": "a calculated one from the Alexandria database"}, "ground_state": {"method": "r²SCAN", "program": "our DFT code", "energy_above_hull_meV_per_atom": 72, "magnetic_order": "none"}, "notes_on_the_results": {"notes": ["Within 1.5 eV of the Fermi level the density of states, per eV and atom and averaged over about 0.1 eV, is highest (0.60) at the upper end of that range. Within 1.5 eV of the Fermi level it is lowest (0.31) at +0.10 eV."]}, "run_times": {"this_property": ["Our DFT code, r²SCAN single point with density of states, 2 runs (14 atoms, 8×8×8 k-mesh, 14×14×14 k-mesh for the density of states): 1.9 to 2.3 min each on 16 vCPUs (AMD EPYC).", "Of these, the runs added for the analysis of the shells (methods run: r²SCAN) used 37 vCPU-minutes.", "Of these, the runs added for the analysis of the Fermi level (methods run: r²SCAN) used 30 vCPU-minutes.", "A calculation may also rest on runs that weren't added for it."]}}